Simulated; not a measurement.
{"conductor": "W (bcc)", "boundary": "Σ5 (310)[001] symmetric tilt boundary", "disorientation_deg": 36.9, "guest": "Cu", "series": ["The resistance that guests add to the Σ5 (310)[001] symmetric tilt boundary of W (bcc)", "The resistance that Cu adds to conductors' grain boundaries"], "method": "Landauer transmission at zero bias between two semi-infinite perfect crystals, from plane-wave PAW DFT in our DFT code, in r²SCAN, PBEsol, LAK (the meta-GGA of Lebeda, Aschebrock and Kümmel) and PBEsol+SOC (with spin–orbit coupling), all on one structure. The junction's potential comes from a slab of 49 atoms, with about 15 Å or more of each crystal, k-points that span 38 Å or more, a Gaussian smearing of 0.1 eV and no search for lower electronic states. Each crystal's potential comes from a bulk run of its own. The plane waves fade out smoothly around 450 eV in r²SCAN, 360 eV in PBEsol, 570 eV in LAK and 360 eV in PBEsol+SOC. The conductance per area, G, is averaged over the electrons' energies at 300 K, with the atoms at rest, and is summed over 2,070 inequivalent k-points in r²SCAN, which the program refined. With G₁ and G₂ the perfect crystals' ballistic conductances, the specific resistance is 1/G − (1/G₁ + 1/G₂)/2, a formula that takes the arriving electrons' directions to be randomised. 1 fΩ m² is 10⁻¹⁵ Ω m². Those sizes and methods are of the cell with 6.3 guests per nm². The clean boundary has the same cutoffs, in its own repeat.", "structure_found_by": "The clean boundary is flat, ordered and at 0 K. 2,115 trials on interatomic potentials, ranked by the learned potential PET-MAD, proposed its forms. r²SCAN relaxed the best in a periodic bicrystal, whose boundaries are about 13 Å apart, and this is the lowest that ended soundly, or the simplest that ties with it. It was then set between two perfect crystals at r²SCAN's lattice, which were held at the offset of that bicrystal's grains, and r²SCAN relaxed the 19 Å between them again, in a slab with about 7 Å or more of each. At 1.26 guests per nm², a learned potential proposed the guest's sites, r²SCAN relaxed 6 of them, and the lowest sound one was taken. Each denser cell starts from that site in a smaller repeat, with no new search, so it needn't be the lowest form at its coverage, and whether it would form wasn't calculated. Every cell was relaxed as a bicrystal with guests at one of its two boundaries, whose grains could part and slide, and then between perfect crystals as the clean one was. The guests are an ordered array, and not a random one. The dilute guest had no moment over 0.1 μB, so no cell has spin.", "tests": "On 15 ordered grain boundaries in 11 conductors, 25 Å of each crystal in the slab changed the resistance by at most 0.5%. Relaxing a region about 10 Å thicker around each of those boundaries changed its resistance by at most 2%. As a second code, SIESTA with TBtrans repeated 200 of our smaller ordered boundaries in PBEsol, on the same structures and by the same formula. Of those, 95 had a guest, and 183 were drawn at random. It gave no result on 2 more. Our DFT code's whole resistance differed from SIESTA's by a median 1.3%, and by at most 20%. In seven null tests, in which the guest was the host's own atom in a shaken supercell, the resistance came within 1.5% of the clean boundary's, and our margin for a real change is twice that. Without the refined run, what the guests add in the main method moved by a median 0.2% of the clean boundary's resistance, and by at most 3%, in 51 cells of 19 cases. A null test at copper's coherent twin was then 3.6% off, so without that run the margin is 7% at a boundary that reflects under a tenth.", "lab_check": "We found no usable measurement of what a known amount of an impurity adds to a boundary's resistance. On elemental metals' clean boundaries this method missed its lab check, as in earlier studies, since real polycrystals resisted up to several times as much.", "the_dilute_site": {"about": "In r²SCAN, PBEsol and RPBE, on r²SCAN's structures, scaled to each method's lattice, at a fixed length and at 0 K. A negative energy favours the boundary over the guest's lowest site in the bulk. In 20 tests, twice the area moved such an energy by about 0.04 eV on average (3 to 6% of the mean size), and by 0.2 eV at most. The lab check above isn't of these energies.", "sort": "in place of W", "distance_from_the_boundary's_plane_A": 1.36, "segregation_energy_eV": {"r²SCAN": -0.75, "PBEsol": -0.71, "RPBE": -0.65}}, "by_coverage": [{"guests_per_nm2": 1.26, "guests'_spacing_along_their_rows_and_between_those_A": [9.4, 8.5], "doubts": ["Some of these results are doubtful; see the notes after them."], "results": {"r²SCAN": {"specific_resistance_fOhm_m2": 1.29, "conductance_per_fOhm_m2": 0.4102, "perfect_crystal's_ballistic_conductance_per_fOhm_m2": 0.87, "percent_of_channels_reflected": 52.9, "program's_estimate_of_the_k_sum's_error_in_the_conductance_percent": 0.8}, "PBEsol": {"specific_resistance_fOhm_m2": 1.16, "conductance_per_fOhm_m2": 0.4514, "perfect_crystal's_ballistic_conductance_per_fOhm_m2": 0.952, "percent_of_channels_reflected": 52.6, "program's_estimate_of_the_k_sum's_error_in_the_conductance_percent": 0.7}, "LAK": {"specific_resistance_fOhm_m2": 1.54, "conductance_per_fOhm_m2": 0.3517, "perfect_crystal's_ballistic_conductance_per_fOhm_m2": 0.765, "percent_of_channels_reflected": 54.0, "program's_estimate_of_the_k_sum's_error_in_the_conductance_percent": 0.8}, "PBEsol+SOC": {"specific_resistance_fOhm_m2": 1.43, "conductance_per_fOhm_m2": 0.3745, "perfect_crystal's_ballistic_conductance_per_fOhm_m2": 0.806, "percent_of_channels_reflected": 53.6, "program's_estimate_of_the_k_sum's_error_in_the_conductance_percent": 0.8}}, "clean_boundary's_specific_resistance_fOhm_m2": {"r²SCAN": 1.13, "PBEsol": 1.03, "LAK": 1.28, "PBEsol+SOC": 1.24}, "added_resistance_fOhm_m2": {"r²SCAN": 0.15, "PBEsol": 0.14, "LAK": 0.25, "PBEsol+SOC": 0.19}, "added_as_percent_of_the_clean": {"r²SCAN": 14, "PBEsol": 13, "LAK": 20, "PBEsol+SOC": 15}, "agreement": "All 4 methods with a value have it raise the resistance, by 13% to 20%.", "in_r²SCAN": {"guest's_neighbours_within_1.25_times_its_shortest_bonds_A": {"W": [2.55, 2.56, 2.63, 2.68, 2.73, 2.74, 2.93, 2.95, 2.95, 2.98]}, "widening_over_the_clean_boundary_A": -0.04, "grains'_slide_from_the_start_A": 0.08, "largest_change_in_a_distance_under_3.5_A_from_the_start_A": 0.03, "guest's_Bader_charge_e": -0.4}, "notes_on_the_results": {"doubts": ["In r²SCAN and PBEsol and LAK and PBEsol+SOC this cell or the clean one lacks the second, refined self-consistent run, so their difference is less sure."]}}, {"guests_per_nm2": 3.15, "guests'_spacing_along_their_rows_and_between_those_A": [5.3, 6.0], "doubts": ["Some of these results are doubtful; see the notes after them."], "results": {"r²SCAN": {"specific_resistance_fOhm_m2": 1.44, "conductance_per_fOhm_m2": 0.3863, "perfect_crystal's_ballistic_conductance_per_fOhm_m2": 0.871, "percent_of_channels_reflected": 55.7, "program's_estimate_of_the_k_sum's_error_in_the_conductance_percent": 0.7}, "PBEsol": {"specific_resistance_fOhm_m2": 1.32, "conductance_per_fOhm_m2": 0.4211, "perfect_crystal's_ballistic_conductance_per_fOhm_m2": 0.952, "percent_of_channels_reflected": 55.8, "program's_estimate_of_the_k_sum's_error_in_the_conductance_percent": 0.8}, "LAK": {"specific_resistance_fOhm_m2": 1.68, "conductance_per_fOhm_m2": 0.335, "perfect_crystal's_ballistic_conductance_per_fOhm_m2": 0.766, "percent_of_channels_reflected": 56.3, "program's_estimate_of_the_k_sum's_error_in_the_conductance_percent": 0.7}, "PBEsol+SOC": {"specific_resistance_fOhm_m2": 1.57, "conductance_per_fOhm_m2": 0.3563, "perfect_crystal's_ballistic_conductance_per_fOhm_m2": 0.807, "percent_of_channels_reflected": 55.8, "program's_estimate_of_the_k_sum's_error_in_the_conductance_percent": 0.9}}, "clean_boundary's_specific_resistance_fOhm_m2": {"r²SCAN": 1.13, "PBEsol": 1.03, "LAK": 1.28, "PBEsol+SOC": 1.24}, "added_resistance_fOhm_m2": {"r²SCAN": 0.31, "PBEsol": 0.3, "LAK": 0.39, "PBEsol+SOC": 0.33}, "added_as_percent_of_the_clean": {"r²SCAN": 27, "PBEsol": 29, "LAK": 31, "PBEsol+SOC": 26}, "agreement": "All 4 methods with a value have it raise the resistance, by 26% to 31%.", "in_r²SCAN": {"guest's_neighbours_within_1.25_times_its_shortest_bonds_A": {"W": [2.53, 2.55, 2.6, 2.65, 2.72, 2.74, 2.87, 2.88, 2.97, 3.03]}, "widening_over_the_clean_boundary_A": -0.13, "grains'_slide_from_the_start_A": 0.32, "largest_change_in_a_distance_under_3.5_A_from_the_start_A": 0.16, "guest's_Bader_charge_e": -0.42}, "notes_on_the_results": {"doubts": ["In r²SCAN and PBEsol and LAK and PBEsol+SOC this cell or the clean one lacks the second, refined self-consistent run, so their difference is less sure."]}}, {"guests_per_nm2": 6.3, "guests'_spacing_along_their_rows_and_between_those_A": [3.2, 5.0], "doubts": ["Some of these results are doubtful; see the notes after them."], "results": {"r²SCAN": {"specific_resistance_fOhm_m2": 1.31, "conductance_per_fOhm_m2": 0.4068, "perfect_crystal's_ballistic_conductance_per_fOhm_m2": 0.87, "percent_of_channels_reflected": 53.2, "program's_estimate_of_the_k_sum's_error_in_the_conductance_percent": 0.6}, "PBEsol": {"specific_resistance_fOhm_m2": 1.21, "conductance_per_fOhm_m2": 0.4411, "perfect_crystal's_ballistic_conductance_per_fOhm_m2": 0.95, "percent_of_channels_reflected": 53.6, "program's_estimate_of_the_k_sum's_error_in_the_conductance_percent": 0.6}, "LAK": {"specific_resistance_fOhm_m2": 1.48, "conductance_per_fOhm_m2": 0.3589, "perfect_crystal's_ballistic_conductance_per_fOhm_m2": 0.766, "percent_of_channels_reflected": 53.1, "program's_estimate_of_the_k_sum's_error_in_the_conductance_percent": 0.6}, "PBEsol+SOC": {"specific_resistance_fOhm_m2": 1.31, "conductance_per_fOhm_m2": 0.3927, "perfect_crystal's_ballistic_conductance_per_fOhm_m2": 0.807, "percent_of_channels_reflected": 51.3, "program's_estimate_of_the_k_sum's_error_in_the_conductance_percent": 0.7}}, "clean_boundary's_specific_resistance_fOhm_m2": {"r²SCAN": 1.13, "PBEsol": 1.03, "LAK": 1.28, "PBEsol+SOC": 1.24}, "added_resistance_fOhm_m2": {"r²SCAN": 0.17, "PBEsol": 0.19, "LAK": 0.2, "PBEsol+SOC": 0.07}, "added_as_percent_of_the_clean": {"r²SCAN": 15, "PBEsol": 18, "LAK": 15, "PBEsol+SOC": 5}, "agreement": "All 4 methods with a value have it raise the resistance, by 5% to 18%.", "in_r²SCAN": {"guest's_neighbours_within_1.25_times_its_shortest_bonds_A": {"W": [2.5, 2.5, 2.5, 2.5, 2.53, 2.53, 2.57, 2.58, 2.98]}, "widening_over_the_clean_boundary_A": -0.53, "grains'_slide_from_the_start_A": 1.18, "largest_change_in_a_distance_under_3.5_A_from_the_start_A": 1.16, "guest's_Bader_charge_e": -0.73}, "notes_on_the_results": {"doubts": ["From its start at the searched site the grains slid by 1.2 Å, and neighbours' distances changed by up to 1.2 Å. So the boundary has changed its form, and the added resistance includes that.", "The methods differ by more than twofold on what the guest adds, so its size is unsettled.", "In r²SCAN and PBEsol and LAK and PBEsol+SOC this cell or the clean one lacks the second, refined self-consistent run, so their difference is less sure."]}}], "the_boundary": {"about": "In r²SCAN, for the clean boundary in the periodic bicrystal. A bond joins atoms within 3.83 Å. An atom is disturbed if its neighbours lie, as a root mean square, over a tenth of the shortest bond from their places in either grain.", "lattice_constants_A": [3.169, 3.169, 3.169], "energy_J_m2": 2.387, "excess_volume_A3_per_A2": 0.31, "repeat's_area_A2": 15.9, "the_boundary's_plane_is": "no mirror or glide plane", "disturbed_atoms_per_nm2": 31.5, "net_bonds_missing_per_nm2": 12.6, "shortest_distances_A": {"bicrystal": {"W–W": 2.57}, "bulk": {"W–W": 2.74}}}, "structure_at_6.3_guests_per_nm2": {"guest's_place_among_the_atoms_between_counted_from_0": 7, "repeat_in_the_plane_A": [[3.169, 0.0, 0.0], [1.5845, 5.0106, 0.0]], "lower_crystal": {"fills_the_heights_below_A": 3.672, "vectors_A": [[3.169, 0.0, 0.0], [-1.5845, 5.0106, 0.0], [-1.5845, 2.0042, 1.0021]], "atoms_A": [["W", 3.463, 3.546, 7.18]]}, "atoms_between_A": [["W", 3.462, 2.544, 4.167], ["W", 1.877, 4.547, 5.18], ["W", 1.877, 1.541, 6.176], ["W", 3.461, 3.539, 7.169], ["W", 0.292, 0.557, 8.189], ["W", 1.876, 2.525, 9.189], ["W", 3.459, 4.596, 10.1], ["Cu", 1.874, 3.351, 11.584], ["W", 3.459, 1.321, 11.593], ["W", 3.458, 4.592, 13.07], ["W", 1.873, 2.52, 13.976], ["W", 0.288, 0.554, 14.982], ["W", 3.457, 3.537, 16.002], ["W", 1.872, 1.54, 16.993], ["W", 1.872, 4.546, 17.991], ["W", 3.456, 2.542, 19.002], ["W", 1.871, 0.536, 20.004], ["W", 1.871, 3.543, 21.002], ["W", 3.455, 1.539, 22.009]], "upper_crystal": {"fills_the_heights_above_A": 22.51, "vectors_A": [[-3.169, 0.0, 0.0], [1.5845, -5.0106, 0.0], [1.5845, -2.0042, 1.0021]], "atoms_A": [["W", 3.454, 2.543, 19.002]]}}, "run_times": ["r²SCAN relaxation between two leads, in our DFT code, 2 runs (33 atoms): 33 to 87 s each on 16 vCPUs (AMD EPYC, Intel Xeon 6975P-C).", "r²SCAN relaxation of a bicrystal and its third vector, in our DFT code (130 atoms): 487 s on 32 vCPUs (Intel Xeon).", "r²SCAN relaxation of a bicrystal and its third vector, in our DFT code (130 atoms): 16 s on one H100.", "r²SCAN relaxation between two leads, in our DFT code, 2 runs (66 to 165 atoms): 113 to 415 s each on 32 vCPUs (AMD EPYC 9755, Intel Xeon).", "r²SCAN transmission in our DFT code, 2 runs (98 to 245 atoms): 106 to 455 s each on one H100.", "PBEsol transmission in our DFT code (245 atoms): 473 s on one H100.", "LAK transmission in our DFT code, 2 runs (98 to 245 atoms): 127 to 532 s each on one H100.", "PBEsol+SOC transmission in our DFT code, 3 runs (49 to 245 atoms): 271 to 2,412 s each on one H100.", "r²SCAN transmission in our DFT code, 2 runs (49 atoms): 1,342 to 2,019 s each on 16 vCPUs (Intel Xeon, Intel Xeon 6975P-C).", "PBEsol transmission in our DFT code, 2 runs (49 atoms): 747 to 968 s each on 16 vCPUs (AMD EPYC).", "LAK transmission in our DFT code, 2 runs (49 atoms): 2,072 to 2,109 s each on 16 vCPUs (AMD EPYC 9755, Intel Xeon).", "PBEsol+SOC transmission in our DFT code (49 atoms): 2,095 s on 32 vCPUs (AMD EPYC).", "r²SCAN relaxation of a bicrystal and its third vector, in our DFT code, 4 runs (26 to 52 atoms): 27 to 156 s each on 16 vCPUs (AMD EPYC, AMD EPYC 9755, Intel Xeon).", "PBEsol transmission in our DFT code (98 atoms): 1,497 s on 32 vCPUs (AMD EPYC 9755)."]}